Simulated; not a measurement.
{"formula": "BaPb2Te3", "space_group": "Immm", "property": "spin–orbit splittings at the band edges", "method": {"name": "r²SCAN with spin–orbit coupling", "program": "dft", "known_error": "In our tests on 11 semiconductors with no atom heavier than tellurium, r²SCAN's split-off energies were typically 5% under the measured ones (in Carrier and Wei, arXiv:cond-mat/0403409), while its gaps are usually too narrow, and its spin splittings have had only one test against measurement (Sakano et al., arXiv:1205.3005)."}, "notes": ["The bands, and so the gap, were made self-consistent with spin–orbit coupling, with no atom moved.", "The crystal has an inversion, which with time reversal keeps every level twofold, so no band's spins are split.", "Coordinates of k are in the reciprocal axes of the conventional cell.", "The remaining notes are on the crystal's structure and ground state.", "Without spin–orbit coupling, the gap in r²SCAN+rVV10 of a compound of Pb, Bi or Po can be far wider than the real one, as it is in PbTe and Bi₂Te₃.", "With spin–orbit coupling a gap in r²SCAN+rVV10 is usually too narrow, so it needn't be nearer the real one than the gap without."], "structure": {"cell": {"a": 4.703, "b": 6.689, "c": 14.204}, "sites": [["Ba", "2a", 0, 0, 0], ["Pb", "4i", 0, 0, 0.3346], ["Te", "2d", 0.5, 0, 0.5], ["Te", "4j", 0.5, 0, 0.1782]], "relaxed_in": "r²SCAN+rVV10", "starting_structure": "a calculated one from the Alexandria database"}, "values": {"r²SCAN_gap_without_the_coupling_eV": 1.61, "r²SCAN_gap_with_the_coupling_eV": 0.77, "valence_top_at": "zone-boundary point k = (0, 0, 1)", "conduction_bottom_at": "near k = (0, 0.6, 0)", "valence_spin_splitting_meV": 0, "valence_spin_splitting_coefficient_α_eV_Å": 0, "conduction_spin_splitting_meV": 0, "conduction_spin_splitting_coefficient_α_eV_Å": 0}, "ground_state": {"method": "r²SCAN+rVV10", "program": "dft", "energy_above_hull_meV_per_atom": 30, "magnetic_order": "none"}, "notes_on_the_results": {"notes": ["Without the coupling, the valence edge at the zone-boundary point k = (0, 0, 1) has three levels within 555 meV. With it, the second pair of levels there lies 401 meV lower than the first, and the third 896 meV lower. The closest fit to one threefold level has a split-off energy of 585 meV. That doesn't count as a value, since levels so far apart may be unrelated, and fit by chance.", "Without the coupling, the conduction edge isn't a threefold level that lies clear of the other bands, so it gets no split-off energy."]}, "run_times": {"this_property": ["r²SCAN single point, 2 runs (6 atoms): 10 s (48 k-points) and 18 s (200 k-points) on 4 vCPUs (Intel Xeon).", "r²SCAN single point with band energies, 3 runs (6 atoms, 48 k-points): from 19 s (bands at 41 k-points) to 23 s (bands at 63 k-points) on 4 vCPUs (Intel Xeon), summing to 63 s.", "r²SCAN+SOC single point with band energies (6 atoms, 48 k-points, with a search for the band edges over many further k-points): 13 s on 16 vCPUs (Intel Xeon).", "Together these used 9.5 vCPU-minutes."]}}